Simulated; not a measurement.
{"fragment": "COH", "formula": "CHO", "face": "Mo(321)", "about": "Part of a network of reactions for the thermal atomic layer deposition of Mo on itself. The slab was cut from the crystal at rev-vdW-DF2's lattice (a = 3.149 Å), and is 8.2 Å thick, with its lowest 45% of atoms held. It has narrow (110) terraces, between close-packed steps. In rev-vdW-DF2's tests of this slab with Cl, CO and an adatom, a finer k-mesh than the energies' moved an energy of adsorption by up to 0.02 eV (0.9%), a wider cell (where the site was the same) by 0.010 eV (0.5%), and more held layers by 0.007 eV (0.4%), where the percentages are of those energies' mean size.", "method": "Plane-wave PAW DFT. rev-vdW-DF2 made the structures and vibrations, from starts that learned potentials proposed, and r²SCAN+rVV10, optB88-vdW and RPBE are single points on those structures. optB88-vdW is close kin to rev-vdW-DF2, so their agreement shows little, and RPBE has no dispersion, so it binds large fragments too weakly. A star marks what is adsorbed. Each fragment is alone in its cell on a clean face, where a film that grows is crowded and rough. Energies are electronic, with no zero-point energy unless they say so. The slab is Mo66, with its lowest 30 atoms held, in a cell of 1.11 nm² by 25 Å, with a dipole correction. Its k-mesh is 2×2 shifted for structures and 3×3 for energies, which are extrapolated from a Gaussian smearing of 0.2 eV. Each energy had a search for lower electronic states. rev-vdW-DF2's also tested for a magnet, and the other methods have spin only where it found one. Free molecules and solids were relaxed in rev-vdW-DF2 too, in cells and meshes of their own, and each method has one cutoff for them and the slab. Atoms count as bonded within 1.22 times the sum of their covalent radii plus 0.1 Å, and hollows of different stacking aren't told apart. Wavenumbers are with the slab held still, so by the reduced mass the stretch of a bond to one of its atoms is too low, by up to about half where that atom is much the lighter.", "search": "The learned potential PET-MAD relaxed 40 starts, which were made by docking it at random sites. It then tried 16 changes to the lowest. Another learned potential relaxed 96 more starts. DFT relaxed 5 of the proposed structures.", "known_errors": ["Against 9 binding energies of H, O and small molecules on Ru, Rh and Ir, derived from measurements, the mean absolute error was 0.33 eV (29% of the mean size) in rev-vdW-DF2, 0.49 (43%) in r²SCAN+rVV10, 0.33 (29%) in optB88-vdW and 0.29 (25%) in RPBE. In rev-vdW-DF2, all of them were too strong. RPBE's error is mostly that of NH₃ and two alkanes, which it binds too weakly or not at all. In rev-vdW-DF2, 7 differences between them of over 0.2 eV (0.61 on average) were 25% off, and 100% had the right sign. So rev-vdW-DF2 missed our pass mark (0.2 eV and 25%, with differences under 50% off and 85% right in sign). Trends between faces are barely tested. No measured case had a halogen, a precursor or a large ligand, or was on Mo or a compound.", "A random 75 early fragments were searched again, about three times as hard and from another seed. In rev-vdW-DF2 that found a state over 0.1 eV lower (3% of a mean formation energy) in 6 of them, by at most 0.8 eV. The larger ones among them had had about 50 to 65 starts on PET-MAD, where later ones have 112."], "formation_energy_eV": {"reaction": "CH4(g) + H2O(g) → COH* + 2.5 H2(g)", "rev-vdW-DF2": 0.94, "r²SCAN+rVV10": 1.02, "optB88-vdW": 0.98, "RPBE": 1.68, "range": "0.74 eV, 64% of their mean size (0.08 eV without RPBE)", "signs": "agree"}, "in_rev-vdW-DF2": {"bonded": "C to 4 Mo; O to 1 Mo", "bonds_to_the_slab_Å": {"C1–Mo(s)": [2.11, 2.12, 2.28, 2.38], "O2–Mo(s)": [2.32]}, "own_bonds_Å": {"C1–O2": 1.45, "O2–H3": 0.98}, "bader_charge_e": -1.01, "bader_charges_e": {"C1": -0.5, "O2": -1.07, "H3": 0.56}, "work_function_eV": {"clean": 4.45, "with_it": 4.27}, "d_band_centre_of_the_bonded_atoms_when_clean_eV": -0.2, "largest_move_of_a_slab_atom_Å": 0.15, "wavenumbers_cm-1": "149 218 294 355 428 576 872 1122 3493", "poses_and_their_eV_above_it_on_the_structures_mesh": [["C to 4 Mo; O to 1 Mo", 0.0], ["C to 4 Mo; O to 1 Mo", 0.14], ["C to 4 Mo", 0.35], ["C to 4 Mo", 0.4], ["C to 3 Mo; O to 1 Mo", 0.49]], "structure_Å": "C1 0.00 0.00 0.14; O2 -0.37 -0.42 1.48; H3 0.45 -0.66 1.96; Mo(s) -1.26 0.53 -1.46; Mo(s) 0.82 -1.40 -1.46; Mo(s) 1.68 1.02 -0.67; Mo(s) -1.15 -2.09 0.06"}, "run_times": ["a search for a fragment's poses with the learned potential PET-MAD (69 atoms): 151 s on 16 vCPUs (Intel Xeon).", "relaxations with a learned potential, and not DFT (69 atoms): 15 s on one shared H100.", "rev-vdW-DF2 relaxation of a slab, 6 runs (66 to 69 atoms): 29 to 143 s each on 16 vCPUs (AMD EPYC, Intel Xeon).", "rev-vdW-DF2 single point on a slab, with a search for lower electronic states, 3 runs (66 to 69 atoms): 16 to 360 s each on 16 vCPUs (AMD EPYC).", "r²SCAN+rVV10 single point on a slab, with a search for lower electronic states, 2 runs (66 to 69 atoms): 117 to 177 s each on 16 vCPUs (AMD EPYC).", "optB88-vdW single point on a slab, with a search for lower electronic states, 2 runs (66 to 69 atoms): 36 to 99 s each on 16 vCPUs (AMD EPYC).", "RPBE single point on a slab, with a search for lower electronic states, 2 runs (66 to 69 atoms): 34 to 41 s each on 16 vCPUs (AMD EPYC).", "rev-vdW-DF2 force constants of an adsorbate by finite differences in the DFT code (69 atoms): 277 s on 16 vCPUs (AMD EPYC)."]}